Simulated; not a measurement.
{"formula": "Mg3(BO3)F3", "space_group": "P6_3/m", "property": "point defect", "of": {"defect": "F on O's site"}, "method": {"name": "HSE06 supercell at one k-point, with the atoms held where r²SCAN left them after a search in PBEsol, and corrected for its size", "program": "VASP 6.6.1, with our DFT code for the band gap and the permittivities, and pydefect 0.10.1 for the correction"}, "notes": ["Charges from +1 to −1 were calculated, in a supercell of 120 atoms whose images lie 10.8 Å apart. There, at one mean-value k-point, away from Γ, VASP relaxed ten defect structures with PBEsol, and then, with r²SCAN, the best at each charge that the defect held. A relaxation stops, often at its first step in the second functional, once it is predicted to gain under 4 meV more in the first or 8 meV in the second, and that gain is counted. One that runs out of steps may have up to 50 meV left. The size correction (after Kumagai and Oba) uses a static permittivity of 5.3 to 5.6 by axis.", "Only the nearest neighbours are listed, so longer bonds may be left out.", "The remaining notes are on the crystal's structure and ground state.", "The gap in r²SCAN is typically 20 to 30% too narrow, by our tests."], "caution": "Some of these results are doubtful; see the notes after them.", "values": {"host_band_gap_eV": 7.59, "stable_charges": [1, -1], "transition_levels": [{"charges": "+1/-1", "above_valence_band_eV": 5.28, "below_conduction_band_eV": 2.31}]}, "structure": {"cell": {"a": 8.806, "c": 3.088}, "sites": [["Mg", "6h", 0.367, 0.0299, 0.25], ["B", "2c", "1/3", "2/3", 0.25], ["O", "6h", 0.1545, 0.6042, 0.25], ["F", "6h", 0.3, 0.2101, 0.25]], "relaxed_in": "r²SCAN", "starting_structure": "a calculated one from the Materials Project"}, "ground_state": {"method": "r²SCAN", "program": "our DFT code", "energy_above_hull_meV_per_atom": 0, "magnetic_order": "none"}, "notes_on_the_results": {"notes": ["VASP then ran HSE06 on three of the defect's structures and on the perfect cell, with the atoms held. Those are the states that were stable in r²SCAN or might become so, and the hybrid hasn't tested any other charge. The valence-band top is the perfect cell's highest level, moved by r²SCAN's step from its k-point to the true top, and the gap of 7.6 eV is HSE06's by our DFT code.", "As the Fermi level rises through the gap, the defect's charge goes from +1 to −1. (+1/−1) lies 5.28 eV above the valence-band top and 2.31 eV below the conduction-band bottom. It takes more than one electron at once (negative U), and there the charge 0 lies 0.41 eV higher.", "Counting from the valence-band top, the study from r²SCAN's energies, in the same gap, has (+1/−1) at 5.28 eV.", "At a charge of +1, it has 1 B at 1.49 Å and 3 Mg at 2.24 to 2.30 Å, where O had 1 B at 1.38 Å and 3 Mg at 2.10 Å. At a charge of −1, it has 3 Mg at 1.97 to 2.02 Å and 1 B at 2.23 Å, where O had 1 B at 1.38 Å and 3 Mg at 2.10 Å, and lies 0.3 Å off the site, and one B atom has moved 0.8 Å away from the defect's site.", "HSE06 often makes so wide a gap too narrow, by a few tenths of an eV or, in the widest, by over 2 eV, so levels may lie further from one edge or both than is given, and one just inside the true gap may be missed."], "on_the_method": {"known_error": "This sort of defect wasn't checked systematically, but donors' levels deeper than 0.1 eV were 0.3 eV from measured ones on average, and anion vacancies' 0.5 eV."}}, "run_times": {"this_property": ["Our DFT code, r²SCAN single point (20 atoms, 72 k-points): 12 s on 4 vCPUs (Intel Xeon).", "Our DFT code, HSE06 single point with band energies (20 atoms, 54 k-points, bands at 1 k-point): 32 s on 16 vCPUs (AMD EPYC).", "Our DFT code, r²SCAN single point with band energies (20 atoms, 160 k-points, bands at 4 k-points): 13 s on 4 vCPUs (Intel Xeon).", "Our DFT code, r²SCAN DFPT Γ-point phonons, permittivity and Born charges with their ground state (20 atoms, 72 k-points, further k-points of its own for the field's response): 29 s on 16 vCPUs (AMD EPYC).", "pydefect, finite-size charge corrections, 11 runs: 2 to 4 s each on 4 vCPUs (AMD EPYC), summing to 33 s.", "Its runs, timed or not, include those on the perfect crystal, and the semilocal search for the defect's structures."]}}